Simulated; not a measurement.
{"formula": "RuO2", "space_group": "Pa-3", "property": "the elastic constants, and the bulk, shear and Young's moduli", "method": {"name": "small strains, starting from the crystal as relaxed in revPBE", "program": "our DFT code", "run_in": "revPBE", "as_run": ["Our DFT code strained the relaxed crystal, in revPBE."], "in_general": "The cell is strained slightly along each independent direction, its atoms are relaxed, and the elastic constants are read from the stresses, in the ground state's own method and magnetic order. The moduli are Hill's means for a dense polycrystal at 0 K. They say how a perfect crystal gives at first, and nothing of when it yields or breaks. Our DFT code, VASP or ABINIT gives the forces and stresses, and our own scripts fit the constants to them. Outside our DFT code they also relax the atoms, and they correct VASP's stress for its cutoff."}, "notes": ["Our DFT code strained the relaxed crystal, in revPBE."], "values": {"bulk_modulus_in_GPa": 265, "shear_modulus_in_GPa": 144, "Young's_modulus_in_GPa": 367}, "structure": {"cell": {"a": 4.899}, "sites": [["Ru", "4a", 0, 0, 0], ["O", "8c", 0.3501, 0.3501, 0.3501]], "relaxed_in": "revPBE", "starting_structure": "a calculated one from the Materials Project"}, "notes_on_the_results": {"notes": ["Elastic constants in GPa (atoms relaxed under strains of about 2%): C₁₁ = 442, C₁₂ = 177, C₄₄ = 153.", "A polycrystal, by Hill's mean: bulk modulus 265 GPa, shear modulus 144 GPa, Young's modulus 367 GPa, Poisson's ratio 0.27."]}, "run_times": {"this_calculation": ["Our DFT code, revPBE relaxation in a fixed cell for the elastic constants, 2 runs (12 atoms, 14×14×14 k-mesh): 47 s (4 steps) and 58 s (5 steps) on 16 vCPUs (AMD EPYC)."]}}